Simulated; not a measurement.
{"formula": "Pd2AuSn2", "space_group": "P-3m1", "property": "electric field gradients and quadrupole couplings", "method": {"name": "r²SCAN", "program": "our DFT code", "known_error": "These runs use's own PAW data, which differ from the ground state's."}, "notes": ["The gradients are for atoms at rest. Vzz is the tensor's principal value of largest size. A coupling is the size of eQVzz/h, for the isotope's tabulated quadrupole moment Q (Stone, IAEA, INDC(NDS)-0833, 2021).", "Spin–orbit coupling is left out, which can move the gradients at and beside Au and Sn. In our tests it moved some heavy elements' by next to nothing, and Bi's in Bi₂Se₃ by over half."], "caution": "Some of these results are doubtful; see the notes after them.", "structure": {"cell": {"a": 4.56, "c": 5.489}, "sites": [["Pd", "2d", "1/3", "2/3", 0.1808], ["Au", "1a", 0, 0, 0], ["Sn", "2d", "1/3", "2/3", 0.6763]], "relaxed_in": "r²SCAN", "starting_structure": "a calculated one from the Alexandria database"}, "values": {"sites": {"Pd": {"Vzz_1e21_V_per_m2": 1.62, "asymmetry": 0.0, "isotope": "105Pd", "quadrupole_coupling_size_MHz": 25.9, "highest_NQR_line_MHz": 7.76}, "Au": {"Vzz_1e21_V_per_m2": 20.5, "asymmetry": 0.0, "Vzz_axis": "along c", "isotope": "197Au", "quadrupole_coupling_size_MHz": 271, "highest_NQR_line_MHz": 136}, "Sn": {"Vzz_1e21_V_per_m2": -10.3, "asymmetry": 0.0}}}, "ground_state": {"method": "r²SCAN", "program": "our DFT code", "energy_above_hull_meV_per_atom": 35, "magnetic_order": "none"}, "notes_on_the_results": {"notes": ["By Löwdin's projections in our DFT code, Au's d orbitals hold 9.73 electrons, and dxy + dx²−y² − (dxz + dyz)/2 − dz² is −0.04, with z along the axis of Vzz. These counts move charge from anions to cations, so they compare only between sites with like neighbours, and to about 0.03 electron. A positive imbalance makes Vzz more positive, but uneven p orbitals, which aren't counted, often outweigh it.", "The gradient at Pd is what is left of large parts that cancel. In our repeats of gradients over 0.3 × 10²¹ V/m² that passed our other checks, our DFT code's and VASP's sizes differed by over a quarter at 3 of 36 sites of Pd.", "The gradient at Au is less sure than the known error says. Those of linear gold(I) were 11 to 38% too small, and those of square-planar gold(III) up to 1.9 mm/s off, most of all where the measured one is near zero.", "At Pd and Sn, a coarser mesh of k-points may change the gradient by up to a quarter, or by 0.04 × 10²¹ V/m² where it is small.", "The remaining notes are on the crystal's structure and ground state.", "The crystal's relaxation began in space group P-1 with 10 atoms in the primitive cell, and ended within 0.03 Å of the higher symmetry of space group P-3m1."]}, "run_times": {"this_property": ["Our DFT code, r²SCAN single point with electric field gradients (5 atoms, 3,888 k-points): 2.0 min on 4 vCPUs (Intel Xeon).", "Our DFT code, r²SCAN single point with electric field gradients on a coarser k-mesh as a check (5 atoms, 2,304 k-points): 74 s on 4 vCPUs (Intel Xeon).", "Our DFT code, r²SCAN single point (5 atoms, 972 k-points): 27 s on 4 vCPUs (Intel Xeon).", "Together these used 15 vCPU-minutes."]}}